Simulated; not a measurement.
{"formula": "Sc6Rh2Pd", "space_group": "Fmmm", "property": "magnetic ground state among collinear orders", "method": {"name": "r²SCAN", "program": "dft", "known_error": "On metals with no moment on V to Ni or in an f shell in our tests, it told rightly whether a magnet has a net moment or is an antiferromagnet in 4 of 7, gave moments to 7 of 18 that have no magnetic order, and made weak magnets' moments several times too large. Its competing phases and elements may have used any of our builds. Put on one zero, their energies agreed within 0.13 meV per atom in nine of ten, but about one magnetic run in fifty ended in another state."}, "notes": ["The moments are spins alone, and a site's is that within a sphere whose radius is about 0.4 of its atom's shortest bond.", "A label such as Sc1 counts that element's sites, in the structure's order.", "The polarisation is averaged over about 0.1 eV.", "r²SCAN can give a metal moments that are too large, or that the real one lacks, and can choose the wrong order."], "caution": "Some of these results are doubtful; see the notes after them.", "structure": {"cell": {"a": 4.659, "b": 10.826, "c": 13.971}, "sites": [["Sc", "8h", 0, 0.3545, 0], ["Sc", "16m", 0, 0.1442, 0.1691], ["Rh", "8i", 0, 0, 0.3341], ["Pd", "4a", 0, 0, 0]], "relaxed_in": "r²SCAN", "starting_structure": "a calculated one from the Alexandria database"}, "values": {"magnetic_order": "ferromagnetic", "kind_of_order_is_decided_in_this_method": true, "net_moment_μB_per_formula_unit": 3.36, "magnetisation_T": 0.22, "site_moments_μB": {"Sc1": 0.3, "Sc2": 0.27, "Rh": 0.12, "Pd": 0.09}, "spin_polarisation_at_fermi_level_percent": 28, "list_of_orders": [{"order": "parallel spins", "energy_meV_per_magnetic_atom": 0}, {"order": "spins opposed in all of the Sc2–Sc2 pairs at 3.11 Å, none at 3.22 Å, none of the Sc1–Sc1 pairs at 3.25 Å and none of the Sc1–Sc2 pairs at 4.63 Å", "energy_meV_per_magnetic_atom": 7.9}, {"order": "spins opposed in none of the Sc2–Sc2 pairs at 3.11 Å, none of the Sc1–Sc1 pairs at 3.25 Å and all of the Sc1–Sc2 pairs at 4.63 Å (0.3 μB on only 2/3 of the Sc)", "energy_meV_per_magnetic_atom": 18.2}]}, "ground_state": {"method": "r²SCAN", "program": "dft", "energy_above_hull_meV_per_atom": 72}, "notes_on_the_results": {"notes": ["By their coarse meshes of k-points, the list's energies can be several meV off.", "This is the lowest state found from 18 collinear starts. The list's distances and energies, per Sc, are from rougher runs with fewer k-points, on the structure relaxed from parallel spins. With the two compared states relaxed and with the full k-points, the best other state lies 7.1 meV per Sc higher. The list leaves out further states, from +32 up."]}}